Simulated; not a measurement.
{"material": "amorphous SiO₂/largely crystalline HfO₂ with an oxide layer of 75% Te and 25% Zr", "family": "dipole layers between amorphous silica and largely crystalline hafnia", "design": {"dopant": "Te", "codopant": "Zr", "share": 25}, "added_cations_1e14_per_cm2": {"Te": 5.44, "Zr": 1.81}, "method": "Learned potentials made this structure. NEP89 quenched the two films, and PET-MAD relaxed them, and then, with every mass set to 25 u, melted the middle of the stack at 5000 K, held it at 3200 K for 4.5 ps, cooled it to 1400 K in 9 ps and then to 100 K, and relaxed it. r²SCAN at 500 eV (PAW, Γ point, dipole correction) then relaxed it for up to 12 steps, towards 0.12 eV/Å. Atoms tagged 0 stayed where the potentials put them, and those tagged 2 moved as one body. The undoped stacks' and crystalline oxides' values were calculated beforehand in the DFT code, with the same PAW files. A threshold shift is the vacuum step of a blank, which is the same stack with a layer of HfO₂, less this stack's.", "check_against_measurements": "This method missed its check: for six elements, differences between mean shifts were 0.32 V off, where 0.25 was allowed and predicting no change gives 0.44. That supports a large change's direction, and not its size. The other quantities are unchecked. No measured shift was compared for Te. No measured shift was compared for Zr.", "limits": "There is no silicon channel, gate metal or fixed charge, and the layer was put at the interface by hand. The potentials have no explicit long-range electrostatics. PET-MAD's energies favour large dipoles more than r²SCAN's do, so it probably exaggerates differences between layers. The slab's free faces can set its gap. The melt's height is fixed by an assumed volume for each oxide, which the added thickness mostly repeats.", "note": "This is one small glass. Its step scatters from glass to glass by 0.6 to 1.2 V, depending on the layer, so only the mean of many is a prediction. A state's shares are as the DFT code divides it among the atoms, and another division would give other shares.", "zero_of_the_shifts": "The blank only adds HfO₂ to HfO₂, which should shift nothing, yet its vacuum step lies 0.26 ± 0.05 V from that of the stack with no layer, for an unknown cause. So the zero of these shifts is unsure by about that much, and those from the blank were mostly more negative than the measured ones.", "threshold_shift_of_all_cells_V": {"mean": -0.697, "standard_error": 0.067, "cells": 126, "mean_from_the_stack_with_no_layer": -0.439}, "r2SCAN": {"vacuum_step_hafnia_less_silica_eV": -1.203, "slab_gap_eV": 3.149, "highest_filled_state_shares": {"O": 0.8, "Si": 0.01, "Hf": 0.01, "Zr": 0.01, "Te": 0.16}, "lowest_empty_state_shares": {"O": 0.44, "Si": 0.0, "Hf": 0.08, "Zr": 0.02, "Te": 0.45}, "threshold_shift_V": -0.457, "largest_force_left_eV_per_angstrom": 0.1, "dopants": {"Te": {"effective_coordination_number": 3.06, "oxygen_bond_angstrom": 1.897, "share_of_its_oxygens_on_Si": 0.21, "share_of_its_oxygens_on_Hf": 0.68}, "Zr": {"effective_coordination_number": 5.59, "oxygen_bond_angstrom": 2.092, "share_of_its_oxygens_on_Si": 0.0, "share_of_its_oxygens_on_Hf": 0.8}}, "Si_O_Si_bridges": 46, "oxygens_on_one_Si": 5, "O_O_bonds": 0}, "structure_from_the_learned_potentials": {"cell_angstrom": [10.5, 10.5, 30.0], "elements": "O O O O O O Si O O O O Si O Si O O O O O O Si Si O O O Si O O Si Si O O Si O O O Si Si O O O Si O Si O Si O O O O O Si Si Si O O Si Si O Si O Si O Si O O O Si O O O Si O Hf Hf O O Hf O Hf Hf O O Hf O O Hf O O O O O Hf Hf Hf O O O O O O Hf O Hf O O O Hf O Hf O Hf Hf Hf O O Hf O O O O O O Hf O O O O O O O O Hf O O O Hf Hf O O Hf Hf O O O O O O Zr O Te O Te O O Zr O O O O Te Te Te O O O O Te", "tags": "011100101001001010101011100101000010110010110100011001110010010011011101122211221122222221111111222122221222111221111121211112221121122121222111111111111111111111111111", "positions_angstrom": [[5.513, 0.102, 5.589], [9.531, 0.81, 9.962], [9.704, 5.201, 11.998], [6.314, 7.129, 10.238], [1.048, 9.253, 6.352], [4.401, 6.578, 8.477], [4.35, 3.619, 9.722], [0.268, 1.223, 5.548], [5.042, 0.665, 12.364], [9.171, 1.807, 7.534], [7.974, 6.078, 5.42], [3.83, 1.784, 11.951], [6.774, 4.021, 6.398], [9.333, 6.546, 8.161], [7.773, 0.857, 12.088], [2.059, 8.61, 8.666], [7.818, 6.794, 12.19], [5.366, 3.629, 8.479], [9.295, 6.585, 9.785], [2.837, 3.448, 9.039], [5.126, 7.712, 9.348], [8.251, 4.642, 6.198], [4.308, 4.932, 10.7], [9.921, 5.059, 16.386], [2.313, 2.899, 16.762], [6.03, 10.327, 8.603], [4.247, 4.987, 6.435], [6.417, 0.139, 10.096], [10.263, 1.562, 8.686], [2.544, 8.334, 10.218], [8.074, 7.434, 7.607], [4.642, 2.486, 6.18], [9.298, 1.867, 5.914], [9.106, 3.44, 5.476], [10.185, 10.439, 12.382], [2.879, 0.58, 6.088], [6.401, 0.064, 11.695], [0.125, 3.909, 12.22], [4.71, 0.629, 8.062], [7.489, 8.835, 5.493], [1.72, 9.335, 11.154], [4.408, 0.924, 6.472], [2.572, 6.856, 10.938], [0.62, 9.117, 12.326], [7.22, 0.104, 7.549], [3.689, 5.971, 11.783], [5.75, 8.758, 8.366], [9.016, 5.047, 7.587], [2.831, 7.26, 6.532], [2.374, 1.693, 11.068], [10.209, 7.85, 11.868], [1.318, 0.357, 6.468], [1.547, 7.996, 7.258], [1.79, 2.936, 10.159], [2.907, 5.531, 13.154], [1.415, 4.073, 11.262], [7.268, 7.373, 6.173], [4.265, 6.544, 6.855], [6.476, 9.018, 12.195], [5.257, 3.793, 6.867], [1.049, 0.831, 8.005], [6.373, 7.445, 11.824], [5.643, 7.14, 6.213], [7.098, 10.354, 5.937], [4.726, 2.348, 10.626], [4.136, 8.651, 10.242], [0.276, 7.023, 7.541], [9.321, 1.037, 11.572], [4.992, 6.803, 12.4], [0.386, 2.862, 9.368], [8.124, 0.929, 5.276], [9.264, 6.638, 11.41], [9.863, 1.977, 20.471], [0.374, 1.903, 24.294], [0.375, 7.158, 24.292], [5.627, 3.056, 24.715], [5.057, 3.246, 15.346], [8.723, 3.851, 17.716], [9.128, 8.308, 24.717], [9.125, 9.743, 23.188], [0.388, 0.223, 20.459], [9.068, 9.944, 21.082], [2.119, 8.306, 24.718], [7.374, 7.16, 24.297], [7.374, 0.654, 22.707], [3.874, 0.654, 22.705], [2.124, 4.492, 23.195], [5.625, 8.307, 24.724], [9.125, 5.866, 24.665], [5.619, 4.576, 20.938], [0.86, 0.684, 18.354], [5.272, 1.973, 20.812], [6.64, 7.086, 17.571], [2.806, 1.316, 17.695], [7.263, 1.851, 20.669], [0.115, 3.729, 18.446], [7.378, 3.38, 22.9], [3.874, 5.905, 22.71], [0.378, 5.897, 22.712], [7.606, 3.32, 19.379], [0.376, 3.371, 22.903], [3.874, 7.156, 24.296], [5.622, 0.616, 24.662], [2.123, 9.741, 23.187], [4.322, 0.677, 16.17], [0.374, 8.621, 22.894], [2.127, 5.864, 24.666], [5.626, 4.496, 23.191], [4.197, 10.37, 18.672], [3.994, 0.332, 20.61], [7.468, 8.923, 18.222], [5.624, 9.744, 23.193], [9.128, 4.494, 23.194], [7.402, 8.932, 20.239], [6.417, 7.186, 19.796], [9.128, 4.61, 21.117], [3.909, 3.592, 20.121], [5.646, 9.647, 21.088], [2.122, 3.053, 24.723], [9.761, 9.811, 16.167], [3.875, 3.379, 22.906], [7.557, 3.807, 16.012], [2.151, 4.142, 21.094], [7.378, 5.495, 20.356], [2.982, 4.79, 18.672], [9.123, 0.613, 24.661], [3.875, 8.628, 22.907], [0.374, 0.647, 22.709], [1.182, 7.247, 17.004], [9.393, 2.057, 16.775], [7.373, 5.906, 22.713], [7.057, 0.474, 19.362], [5.856, 10.229, 17.536], [9.125, 3.055, 24.72], [5.623, 5.865, 24.665], [8.062, 5.655, 18.419], [7.375, 1.91, 24.29], [0.293, 3.786, 20.411], [7.374, 8.628, 22.906], [2.123, 0.611, 24.659], [3.873, 1.906, 24.291], [0.68, 8.526, 15.647], [0.211, 8.913, 19.359], [8.824, 7.292, 20.628], [5.444, 8.517, 16.758], [0.498, 5.898, 19.419], [7.617, 6.754, 15.833], [2.174, 9.94, 21.077], [4.184, 4.214, 17.002], [6.897, 1.074, 16.394], [3.455, 10.215, 14.714], [4.467, 2.67, 18.302], [0.255, 7.406, 20.528], [2.051, 10.155, 16.03], [2.886, 1.1, 13.574], [1.333, 5.309, 17.464], [3.874, 3.214, 12.748], [5.423, 5.56, 17.604], [2.672, 1.807, 19.871], [9.772, 2.547, 11.995], [8.901, 5.779, 14.907], [2.668, 3.895, 14.145], [6.707, 2.408, 15.078], [2.745, 5.292, 15.933], [10.01, 7.241, 14.627], [1.375, 8.908, 13.745], [0.71, 3.926, 13.743], [9.53, 0.434, 17.642]]}, "structure_after_r2SCAN": {"cell_angstrom": [10.5, 10.5, 30.0], "elements": "O O O O O O Si O O O O Si O Si O O O O O O Si Si O O O Si O O Si Si O O Si O O O Si Si O O O Si O Si O Si O O O O O Si Si Si O O Si Si O Si O Si O Si O O O Si O O O Si O Hf Hf O O Hf O Hf Hf O O Hf O O Hf O O O O O Hf Hf Hf O O O O O O Hf O Hf O O O Hf O Hf O Hf Hf Hf O O Hf O O O O O O Hf O O O O O O O O Hf O O O Hf Hf O O Hf Hf O O O O O O Zr O Te O Te O O Zr O O O O Te Te Te O O O O Te", "tags": "011100101001001010101011100101000010110010110100011001110010010011011101122211221122222221111111222122221222111221111121211112221121122121222111111111111111111111111111", "positions_angstrom": [[5.513, 0.102, 5.589], [9.527, 0.809, 9.956], [9.63, 5.212, 11.978], [6.29, 7.146, 10.251], [1.048, 9.253, 6.352], [4.401, 6.578, 8.477], [4.344, 3.621, 9.721], [0.268, 1.223, 5.548], [5.011, 0.703, 12.383], [9.171, 1.807, 7.534], [7.974, 6.078, 5.42], [3.771, 1.796, 11.953], [6.774, 4.021, 6.398], [9.333, 6.546, 8.161], [7.746, 0.863, 12.082], [2.059, 8.61, 8.666], [7.801, 6.856, 12.188], [5.366, 3.629, 8.479], [9.28, 6.606, 9.778], [2.837, 3.448, 9.039], [5.112, 7.722, 9.345], [8.251, 4.642, 6.198], [4.304, 4.938, 10.697], [9.696, 5.236, 16.362], [2.078, 3.055, 16.787], [6.03, 10.327, 8.603], [4.247, 4.987, 6.435], [6.387, 0.14, 10.102], [10.263, 1.562, 8.686], [2.538, 8.342, 10.216], [8.074, 7.434, 7.607], [4.642, 2.486, 6.18], [9.298, 1.867, 5.914], [9.106, 3.44, 5.476], [10.162, 10.451, 12.376], [2.879, 0.58, 6.088], [6.359, 0.089, 11.701], [0.064, 3.926, 12.185], [4.71, 0.629, 8.062], [7.489, 8.835, 5.493], [1.714, 9.344, 11.153], [4.408, 0.924, 6.472], [2.569, 6.86, 10.922], [0.602, 9.133, 12.313], [7.22, 0.104, 7.549], [3.672, 5.969, 11.778], [5.75, 8.758, 8.366], [9.016, 5.047, 7.587], [2.831, 7.26, 6.532], [2.333, 1.698, 11.041], [10.205, 7.859, 11.854], [1.318, 0.357, 6.468], [1.547, 7.996, 7.258], [1.767, 2.951, 10.144], [2.86, 5.548, 13.134], [1.366, 4.088, 11.24], [7.268, 7.373, 6.173], [4.265, 6.544, 6.855], [6.409, 9.044, 12.208], [5.257, 3.793, 6.867], [1.049, 0.831, 8.005], [6.338, 7.471, 11.831], [5.643, 7.14, 6.213], [7.098, 10.354, 5.937], [4.699, 2.358, 10.642], [4.127, 8.662, 10.244], [0.276, 7.023, 7.541], [9.293, 1.043, 11.562], [4.978, 6.79, 12.415], [0.372, 2.878, 9.34], [8.124, 0.929, 5.276], [9.238, 6.665, 11.398], [9.66, 2.138, 20.416], [0.096, 2.067, 24.265], [0.097, 7.322, 24.264], [5.349, 3.22, 24.687], [4.901, 3.373, 15.364], [8.502, 3.997, 17.686], [8.85, 8.472, 24.688], [8.848, 9.907, 23.16], [0.119, 0.373, 20.439], [8.782, 10.118, 21.05], [1.842, 8.47, 24.69], [7.096, 7.323, 24.269], [7.096, 0.818, 22.679], [3.596, 0.818, 22.677], [1.847, 4.656, 23.167], [5.347, 8.471, 24.696], [8.847, 6.029, 24.637], [5.36, 4.728, 20.894], [0.62, 0.812, 18.312], [4.994, 2.132, 20.804], [6.42, 7.264, 17.512], [2.568, 1.458, 17.671], [6.968, 2.008, 20.648], [-0.117, 3.896, 18.42], [7.1, 3.544, 22.872], [3.597, 6.069, 22.682], [0.1, 6.06, 22.684], [7.375, 3.448, 19.338], [0.098, 3.535, 22.875], [3.596, 7.32, 24.268], [5.344, 0.78, 24.634], [1.846, 9.905, 23.158], [4.126, 0.843, 16.14], [0.097, 8.784, 22.865], [1.849, 6.027, 24.638], [5.348, 4.66, 23.163], [3.964, 10.538, 18.638], [3.721, 0.482, 20.578], [7.246, 9.089, 18.201], [5.346, 9.908, 23.164], [8.85, 4.658, 23.166], [7.129, 9.086, 20.213], [6.163, 7.344, 19.733], [8.848, 4.758, 21.09], [3.647, 3.751, 20.096], [5.374, 9.812, 21.062], [1.845, 3.217, 24.695], [9.626, 9.968, 16.134], [3.597, 3.543, 22.878], [7.365, 3.953, 15.965], [1.886, 4.297, 21.061], [7.116, 5.649, 20.304], [2.763, 4.971, 18.633], [8.846, 0.777, 24.632], [3.598, 8.791, 22.879], [0.096, 0.811, 22.68], [1.027, 7.39, 16.978], [9.193, 2.198, 16.753], [7.096, 6.07, 22.684], [6.765, 0.639, 19.33], [5.631, 10.415, 17.517], [8.847, 3.219, 24.692], [5.345, 6.029, 24.636], [7.803, 5.792, 18.376], [7.097, 2.074, 24.261], [0.028, 3.965, 20.387], [7.096, 8.792, 22.878], [1.845, 0.775, 24.631], [3.596, 2.07, 24.263], [0.529, 8.66, 15.625], [-0.103, 9.061, 19.324], [8.549, 7.44, 20.587], [5.229, 8.712, 16.707], [0.215, 6.067, 19.37], [7.437, 6.936, 15.794], [1.9, 10.1, 21.048], [3.976, 4.367, 16.972], [6.707, 1.224, 16.345], [3.345, 10.274, 14.729], [4.246, 2.837, 18.287], [-0.034, 7.561, 20.474], [1.894, 10.275, 15.977], [2.812, 1.091, 13.516], [1.13, 5.447, 17.425], [3.766, 3.231, 12.742], [5.182, 5.759, 17.512], [2.424, 1.955, 19.824], [9.722, 2.56, 11.972], [8.71, 5.954, 14.884], [2.557, 3.937, 14.126], [6.532, 2.556, 15.04], [2.531, 5.391, 15.868], [9.827, 7.4, 14.626], [1.34, 8.927, 13.742], [0.629, 3.97, 13.713], [9.316, 0.576, 17.596]]}, "run_times": ["melt and quench of 2 cells with the learned potential PET-MAD, 64 runs (168 atoms): 2,189 to 7,628 s each on 4 vCPUs (AMD EPYC, Intel Xeon).", "r²SCAN relaxation, 128 runs (168 atoms): 124 to 956 s each on 16 vCPUs (AMD EPYC, Intel Xeon).", "HSE06 single point, 3 runs (168 atoms): 392 to 545 s each on 16 vCPUs (AMD EPYC)."]}